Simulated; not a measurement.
{"formula": "PuSbCl6", "space_group": "R-3", "property": "effective masses", "method": {"name": "r²SCAN+rVV10 without spin–orbit coupling or phonons, as the bare bands' conductivity masses, averaged over each edge's carriers at 300 K", "program": "The DFT code and BoltzTraP2 26.3.1"}, "notes": ["A carrier's mass is the harmonic mean over directions.", "The distance to the next band is the least at one k-point, among the states within 0.1 eV of the edge.", "The masses are averaged over magnetic domains.", "A density-of-states mass is that of one band with both spins which would hold as many carriers.", "The moments are held in their order, which a real crystal may have lost at 300 K. Another order, even of nearly the same energy, can halve or double a heavy mass.", "Values are capped at 50 mₑ. A heavier mass is only rough, and the interpolation's noise can make it far too light.", "In reality an actinide's 5f bands are much changed by spin–orbit coupling and by correlation, which are left out, so the figures for any edge that is made of them are only a rough guide.", "Coordinates of k are in the reciprocal axes of the conventional cell.", "The remaining notes are on the crystal's structure and ground state.", "A partly filled 5f shell has several states in r²SCAN, and a calculation can end in one that is up to 0.1 eV per atom above the lowest, with another gap and another ranking of the magnetic orders.", "r²SCAN puts the filled 5f levels of plutonium too high and the empty ones too low, so the real gap may be much wider than r²SCAN's, as it was by 1.5 to 2 eV in our tests of three dioxides.", "With spin–orbit coupling a gap in r²SCAN+rVV10 is usually too narrow, so it needn't be nearer the real one than the gap without.", "r²SCAN+rVV10 can choose the wrong magnetic order, or give one to a crystal that really has none."], "caution": "Some of these results are doubtful; see the notes after them.", "structure": {"cell": {"a": 6.509, "c": 18.473}, "sites": [["Pu", "3a", 0, 0, 0], ["Sb", "3b", 0, 0, 0.5], ["Cl", "18f", 0.0052, 0.3248, 0.2486]], "relaxed_in": "r²SCAN+rVV10", "starting_structure": "a calculated one from the Alexandria database"}, "values": {"electron_mass_mₑ": 6.1, "electron_masses_by_direction_mₑ": {"in the ab plane": 6.7, "along c": 5.2}, "electron_density_of_states_mass_mₑ": 3.7, "effective_density_of_conduction_states_at_300_K_per_cm3": 1.8e+20, "conduction_bottom_at": "zone-boundary point k = (0, 0.5, 1)", "distance_to_the_next_conduction_band_of_its_spin_eV": 0.01, "distance_to_the_conduction_bottom_of_the_other_spin_eV": 1.37, "hole_mass_mₑ": "over 50", "hole_masses_by_direction_mₑ": {"in the ab plane": "over 50", "along c": "over 50"}, "hole_density_of_states_mass_mₑ": 23, "effective_density_of_valence_states_at_300_K_per_cm3": 2.9e+21, "valence_top_at": "zone-boundary point k = (0.5, 0, 0.5)", "distance_to_the_next_valence_band_of_its_spin_eV": 0.08, "distance_to_the_valence_top_of_the_other_spin_eV": 1.21}, "ground_state": {"method": "r²SCAN+rVV10", "program": "dft", "energy_above_hull_meV_per_atom": 93, "magnetic_order": "ferromagnetic", "kind_of_order_is_decided_in_this_method": false}, "notes_on_the_results": {"notes": ["Holes, whose edge lies at the zone-boundary point k = (0.5, 0, 0.5): 680 mₑ in the ab plane and 1600 along c, with a harmonic mean of 840. Their density-of-states mass, that of one band with both spins which would hold as many carriers as all their valleys do, is 23.5 mₑ. At the edge's own wavevector, the next band of its spin lies 0.19 eV lower. Among the states within 0.1 eV of the edge, that vertical distance falls to about 0.08 eV. The other spin's edge lies about 1.21 eV lower.", "HSE06 puts the valence top at zone-boundary point k = (0, 0, 1.5), so the holes' masses may differ from these.", "The gap of these bands, 0.98 eV, is well under HSE06's, 2.94, so their edges may be other states than the real ones, or have other shapes.", "The remaining notes are on the crystal's structure and ground state.", "The ground state's moments on plutonium are the spins alone, without the orbital moments that spin–orbit coupling brings. The real moments on plutonium, and their order, may be quite different, or they may vanish.", "The magnetic order is undecided, since the lowest states are too close to rank with confidence.", "A distortion to a lower symmetry strains the crystal by up to 0.5%, which is averaged out in the structure that is given."], "on_the_method": {"known_error": "We have no test on magnets or on bands as narrow as its electrons' and holes', whose masses depend strongly on the functional, and whose real carriers often hop as small polarons."}}, "run_times": {"this_property": ["r²SCAN+rVV10 single point with band energies, 4 runs (8 atoms, 180 k-points, spin-polarised): from 52 s (bands at 296 k-points) to 2.2 min (bands at 320 k-points) on 16 vCPUs, summing to 6.0 min.", "BoltzTraP2, band interpolation and Boltzmann transport (8 atoms, 6 bands, 404 irreducible k-points): 6 s on 4 vCPUs (AMD EPYC).", "Together these used 97 vCPU-minutes."]}}